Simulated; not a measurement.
{"formula": "CaGa2Al2", "space_group": "P4/nmm", "property": "Bader charges", "method": {"name": "r²SCAN, with Bader's analysis of the density", "program": "our DFT code", "known_error": "In our tests on over 100 crystals, our DFT code's and VASP's mean charges of an element differed by 0.01 e in the median, and by about 0.3 e at most, in perchlorates, where our DFT code's match a calculation with all the electrons."}, "notes": ["Sites are numbered by element in the order of the structure's list, and are given only where an element's atoms differ by 0.05 e or more.", "A Bader charge is not an oxidation state: in a salt it's usually smaller, and in an alloy it also counts how the atoms share the space.", "Our own script averages the atoms' charges, and gives any maximum of the density on a bond between two like atoms of a non-metal or metalloid to those atoms.", "Electrons between the atoms, as in an electride, count as an atom's unless the density has a maximum there."], "structure": {"origin_choice": 2, "cell": {"a": 4.312, "c": 10.797}, "sites": [["Ca", "2c", 0.25, 0.25, 0.2449], ["Ga", "2a", 0.75, 0.25, 0], ["Ga", "2c", 0.25, 0.25, 0.6373], ["Al", "2b", 0.75, 0.25, 0.5], ["Al", "2c", 0.25, 0.25, 0.8672]], "relaxed_in": "r²SCAN", "starting_structure": "a calculated one from the Alexandria database"}, "values": {"mean_charges_e": {"Ca": 1.39, "Ga": -1.78, "Al": 1.09}, "charges_of_unlike_sites_e": {"Ga1": -1.3, "Ga2": -2.27}, "mean_basin_volumes_Å3": {"Ca": 14.9, "Ga": 29.6, "Al": 13.2}}, "ground_state": {"method": "r²SCAN", "program": "our DFT code", "energy_above_hull_meV_per_atom": 41, "magnetic_order": "none"}, "notes_on_the_results": {"notes": ["The remaining notes are on the crystal's structure and ground state.", "The crystal lies 41 meV per atom above another structure of this formula, a measured one (COD 8104451) in space group I4/mmm."]}, "run_times": {"this_property": ["Our DFT code, r²SCAN single point with Bader charges (10 atoms, 432 k-points): 37 s on 4 vCPUs (Intel Xeon)."]}}